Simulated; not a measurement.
{"material": "amorphous Si₅₄Al₄₆ oxynitride with 41% N", "nominal_atomic_percent": {"Al": 18.63, "N": 24.39, "O": 35.1, "Si": 21.87}, "how_its_cells_were_made": "The learned potential PET-MAD-S 1.6 cooled 6 melts of about 100 atoms (starting temperature 3700 to 4100 K) at 81 to 91 K/ps, with its pressure corrected to DFT's, to 45% of their starting temperature, and then to 300 K in a few ps. VASP, in r²SCAN+rVV10 without spin, then relaxed each glass's atoms and volume at 0 K. Springs kept the hot anions from pairing. So fast a quench leaves more disorder than a real glass has, and the composition may really crystallise or unmix.", "cell": "Number 5 of 6. One cell's values scatter about the glass's.", "atoms_in_the_cell": {"Al": 19, "N": 25, "O": 35, "Si": 22}, "structure": {"method": "A learned potential's quench, last relaxed in r²SCAN+rVV10 by our DFT code.", "cubic_cell_side_angstrom": 10.412, "positions_angstrom": {"Al": [[1.53, 0.62, 2.47], [4.89, 8.53, 7.77], [9.61, 0.51, 10.21], [9.78, 7.77, 7.95], [3.95, 6.65, 4.97], [5.03, 4.33, 2.0], [8.89, 2.82, 8.33], [5.67, 7.13, 0.64], [0.72, 3.92, 6.48], [9.03, 6.58, 0.0], [7.18, 9.76, 1.64], [3.04, 6.65, 2.32], [6.92, 9.8, 5.64], [10.25, 3.72, 1.26], [1.54, 4.57, 3.94], [7.6, 2.56, 5.42], [5.71, 2.64, 9.6], [9.52, 0.34, 6.95], [7.62, 4.22, 0.34]], "N": [[5.62, 5.8, 5.17], [1.1, 2.93, 4.85], [10.25, 2.0, 9.3], [1.86, 3.37, 7.79], [6.47, 1.06, 2.25], [3.42, 8.13, 3.63], [5.28, 7.12, 9.07], [8.05, 4.51, 5.2], [3.92, 7.36, 6.75], [7.1, 5.44, 7.55], [8.6, 2.03, 3.93], [9.43, 6.79, 6.49], [1.95, 0.27, 4.29], [4.43, 4.72, 7.68], [3.99, 2.81, 2.14], [2.33, 0.64, 8.84], [2.72, 5.74, 9.09], [8.17, 7.7, 8.8], [0.75, 1.22, 6.74], [9.42, 7.65, 1.39], [7.18, 6.07, 0.12], [0.49, 9.62, 0.08], [1.78, 7.19, 1.06], [4.96, 1.76, 8.14], [3.0, 5.52, 3.73]], "O": [[5.69, 9.13, 4.57], [8.55, 0.03, 8.73], [4.14, 0.04, 2.57], [6.23, 1.05, 5.66], [9.59, 4.25, 7.38], [7.51, 6.48, 3.2], [4.42, 9.61, 8.98], [7.45, 3.08, 9.28], [8.0, 9.05, 3.07], [1.27, 8.09, 5.27], [10.35, 4.23, 3.05], [1.57, 3.87, 1.04], [6.84, 9.33, 10.34], [8.5, 1.93, 6.85], [0.15, 6.83, 9.3], [3.48, 3.21, 9.9], [5.88, 3.77, 0.52], [2.29, 1.25, 1.05], [1.06, 9.21, 2.64], [0.27, 9.3, 7.85], [9.91, 7.08, 3.84], [0.9, 5.41, 5.46], [8.66, 0.52, 1.29], [6.35, 4.2, 3.09], [8.61, 9.73, 5.91], [9.39, 4.83, 0.16], [3.52, 1.77, 5.85], [6.48, 9.26, 7.44], [0.29, 1.86, 2.44], [4.52, 6.03, 1.48], [5.92, 3.26, 6.12], [2.29, 8.23, 9.05], [5.65, 8.47, 1.92], [8.48, 3.05, 1.46], [4.86, 1.19, 0.13]], "Si": [[4.81, 9.09, 3.22], [5.03, 1.87, 6.47], [1.42, 9.59, 9.06], [4.02, 0.7, 9.11], [4.0, 6.34, 8.11], [1.9, 1.45, 5.49], [8.54, 5.33, 6.59], [4.87, 1.35, 1.87], [1.22, 1.85, 8.28], [1.97, 9.01, 4.11], [3.07, 4.14, 8.61], [8.02, 1.73, 2.33], [8.66, 7.59, 2.92], [1.74, 6.88, 9.81], [6.9, 6.49, 8.88], [6.91, 5.29, 4.14], [0.53, 8.38, 1.26], [2.75, 2.79, 0.97], [0.15, 6.9, 5.27], [5.74, 4.86, 6.58], [10.15, 2.69, 3.74], [7.45, 9.25, 8.86]]}}, "density": {"method": "The volume that VASP's r²SCAN+rVV10 gave after the learned potential's quench.", "known_error": "It was 4% from the measured density (root mean square) in 45 oxide glasses and dense films.", "g_per_cm3": 3.0}, "thermal_conductivity": {"method": "Calculated by the harmonic theory of Allen and Feldman, in r²SCAN+rVV10 without spin, by our plane-wave PAW DFT code. That relaxed the cell's atoms again at its volume, to 0.003 eV/Å, and found its force constants by perturbation theory, at 500 eV and Γ. They were interpolated to 4×4×4 wavevectors, with the long-ranged forces of the Born charges. A mode's diffusivity sums its couplings to the others by the heat flux, and we gave that sum's delta function a Gaussian's standard deviation of 1.6 meV, which is four spacings of the lower half of the modes. The modes have Bose–Einstein statistics, and the structure is frozen at every temperature. Anharmonicity, the long free paths of sound waves, any electrons' heat and a film's interfaces are left out.", "known_error": "It usually reads low, and it failed its check on films. For about 55 bulk oxide glasses at room temperature, it gave a median 0.8 of the measured value, and 0.65 to 1.1 for eight in ten. About a quarter of those were measured as diffusivities, which we multiplied by our own heat capacities. For 19 oxide and nitride films the median was 0.8 too, but that range was 0.5 to 1.6, and it predicted the changes between one laboratory's films no better than assuming none. In–Zn and In–Ga–Zn oxides read 0.45 to 0.75, and no oxide of Hf or Zr could be checked. Other temperatures are nearly unchecked, and the cold values can be much lower still, as Si₃N₄'s was at 100 K.", "at_300_k_w_per_m_k": 1.34, "along_x_y_and_z_at_300_k_w_per_m_k": [1.45, 1.3, 1.26], "by_temperature_w_per_m_k": {"100 K": 0.5, "150 K": 0.804, "200 K": 1.04, "250 K": 1.21, "300 K": 1.34, "400 K": 1.51, "500 K": 1.61, "600 K": 1.67}}, "dielectric_response": {"method": "Perturbation theory in r²SCAN+rVV10 by our DFT code, on a shifted 2×2×2 mesh, with the ions' part from the harmonic modes at Γ. One soft mode can dominate that part in a cell.", "known_error": "These weren't themselves checked against measurements. In 356 oxide cells both constants were a median 2% above those of a method in VASP, whose static constant erred by about 25% against measured oxides. That one was 1.6 to 1.8 times too high for five of nine films with much La or Zr, and only 0.4 to 0.6 of the four highest measured constants, those of Nb₂O₅, SrTa₂O₆, LaLuO₃ and a bismuth borate.", "electronic_dielectric_constant": 3.26, "static_dielectric_constant": 7.84, "mean_born_charges_e": {"Al": 2.81, "N": -2.26, "O": -1.93, "Si": 3.21}}, "run_times": ["r²SCAN+rVV10 relaxation, perturbation theory with a field and Allen–Feldman sums in our DFT code (101 atoms): 358 s on 16 vCPUs (AMD EPYC)."]}